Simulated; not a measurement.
{"series": "Loss of SH from B(SH)Z2 as a radical, in the gas", "what_changes": "the ligand Z, which stays", "about": "These values are gathered from the members' own records, and the series may have further members that aren't given here. A pair of members is compared in the methods that have both. The methods disagree on it if two put it in opposite orders, each by more than any stated margin, and it's otherwise too close to tell if one is within that margin. Signs are counted likewise. A percentage is null where the mean size is within the margin. Agreement between methods doesn't show that they're right.", "quantities": [{"quantity": "the reaction's enthalpy at 298 K, in kJ/mol", "methods_and_checks": ["Single points, in Gaussian bases, on PBE0-D3(BJ) structures, with shared vibrational and spin–orbit terms. CCSD(T) is in a triple-zeta basis, with MP2's correction to quadruple zeta. A member may never have been made. The check that follows covers only the members that are marked as within it. On 36 measured main-group bond enthalpies (nearly all to H, halogens or alkyls, and none of them to Ga or In), ωB97M-V is off by a mean of 10 kJ/mol (3.1%), and passes the marks that were set beforehand."], "members": [{"member": "BMe2(SH) (Z = Me)", "ωB97M-V": 462.1, "PBE0-D3(BJ)": 450.6, "r²SCAN-D4": 439.9, "ωB97M(2)": 461.9, "CCSD(T)": 454.7}, {"member": "BCl2(SH) (Z = Cl)", "ωB97M-V": 445.1, "PBE0-D3(BJ)": 432.6, "r²SCAN-D4": 420.3, "ωB97M(2)": 442.6, "CCSD(T)": 432.9}, {"member": "B(SH)3 (Z = SH, sulfanyl)", "ωB97M-V": 426.4, "PBE0-D3(BJ)": 414.5, "r²SCAN-D4": 401.2, "ωB97M(2)": 425.8, "CCSD(T)": 416.6}], "agreement": {"margin": 4.0, "all methods": {"on_each_member's_sign": {"agree": 3, "disagree": 0}, "on_each_pair's_order": {"agree": 3, "disagree": 0}}, "PBE0-D3(BJ) against ωB97M-V": {"on_each_member's_sign": {"agree": 3, "disagree": 0}, "on_each_pair's_order": {"agree": 3, "disagree": 0}, "mean_difference": -12.0, "mean_absolute_difference_as_percent_of_the_mean_size": 2.7, "mean_absolute_difference_in_changes_between_members_as_percent_of_their_mean_size": 2.8}, "r²SCAN-D4 against ωB97M-V": {"on_each_member's_sign": {"agree": 3, "disagree": 0}, "on_each_pair's_order": {"agree": 3, "disagree": 0}, "mean_difference": -24.1, "mean_absolute_difference_as_percent_of_the_mean_size": 5.4, "mean_absolute_difference_in_changes_between_members_as_percent_of_their_mean_size": 8.4}, "ωB97M(2) against ωB97M-V": {"on_each_member's_sign": {"agree": 3, "disagree": 0}, "on_each_pair's_order": {"agree": 3, "disagree": 0}, "mean_difference": -1.1, "mean_absolute_difference_as_percent_of_the_mean_size": 0.2, "mean_absolute_difference_in_changes_between_members_as_percent_of_their_mean_size": 6.4}, "CCSD(T) against ωB97M-V": {"on_each_member's_sign": {"agree": 3, "disagree": 0}, "on_each_pair's_order": {"agree": 3, "disagree": 0}, "mean_difference": -9.8, "mean_absolute_difference_as_percent_of_the_mean_size": 2.2, "mean_absolute_difference_in_changes_between_members_as_percent_of_their_mean_size": 13.4}}}, {"quantity": "the length of the bond that breaks, in Å", "methods_and_checks": ["Relaxed in PBE0-D3(BJ), in the DFT code. On 33 measured gas-phase bond lengths, PBE0-D3(BJ) is off by a mean of 0.009 Å (0.5%), and passes the marks that were set beforehand."], "members": [{"member": "BMe2(SH) (Z = Me)", "PBE0-D3(BJ)": 1.796}, {"member": "BCl2(SH) (Z = Cl)", "PBE0-D3(BJ)": 1.787}, {"member": "B(SH)3 (Z = SH, sulfanyl)", "PBE0-D3(BJ)": 1.801}]}]}